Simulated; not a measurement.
{"material": "amorphous Al₀.₇P₀.₃O₁.₃₁N₀.₃₃ on GaN", "family": "amorphous insulators on GaN and silicon carbide", "design": {"channel": "GaN", "host": "Al", "guest": "P", "share": 0.3, "nitrogen": 0.2}, "what": "one periodic stack of amorphous Al₀.₇P₀.₃O₁.₃₁N₀.₃₃ and GaN(0001), with two interfaces", "formula": "Al35Ga120H18N138O72P15", "method": "Quenched from the melt with the learned potential PET-MAD, and partly relaxed in r²SCAN with the channel's inner planes held. The barriers use this stack's line-up, HSE06 edges for the channel, and dielectric-dependent PBE0 edges for the vibrating glass. The channel is two mirrored halves, whose backs are capped with hydrogen and face each other across a gap.", "check_against_measurements": {"summary": "Barriers for holes were compared with 18 photoemission values from three groups, mostly of simple oxides on GaN. A change of insulator within one group's values was 0.63 eV off, against 1.03 eV for predicting no change, but among the metal oxides alone it was hardly better than predicting no change. Barriers for electrons failed the same check (1.6 eV off, no better than no change), and oxynitrides, the interface's own dipole and the other properties are unchecked.", "properties": {"barrier for holes": {"bar": "missed, with an error in a change of 0.63 eV, where 0.5 was allowed and predicting no change gives 1.03", "least_change_taken_as_resolved": "0.65 eV"}}, "failed": {"barrier for electrons": "an error in a change of 1.63 eV, against a bar of 0.50 and 1.60 for predicting no change"}}, "known_limit": "Against 12 measured cases on GaN and SiC, ten of this method's conduction edges were within about 0.8 eV, as often high as low. MgO's was about 3 eV too low, and that of an oxide of Al and Ti 1.5 eV too high. So a change in the barrier for electrons between insulators was no better than predicting none.", "caveats": ["By our own rule, a cell is partly crystallised if its cations' strongest Bragg peak is over half a perfect crystal's. Glassy ones have 0.15 to 0.4 of it, and some lie between.", "The hybrid's gaps of these glasses can miss those of real films by about 2 eV either way. Silica's is 9.9 eV against a measured 8.9 (Afanas'ev and Stesmans, 2000), and MgO's barriers on GaN are 2.3 eV for holes and 0.1 for electrons, against a measured 1.2 and 2.8 (Supardan and colleagues, 2019)."], "against_photoemission": "This very pair wasn't compared. In the check's Al₂O₃ on GaN, the insulator's conduction edge over the channel's valence edge is 0.13 eV above the median of 3 series of measurements (whose values span 0.8 eV), and the barrier for holes is within 0.1 eV of the median of 2 series of measurements (whose values span 0.8 eV). Nitrogen moves the valence edge, and this design may miss by another amount.", "quench_ps": 13.8, "partly_crystallised": false, "strongest_bragg_peak_of_the_cations": 0.202, "barriers_ev": {"electrons": 3.207, "holes": 0.463}, "r2scan_gap_at_one_k_point_ev": 0.841, "largest_force_left_ev_angstrom": 0.128, "structure_from_learned_potential": {"lattice_angstrom": [[9.567, 5.524, 0.0], [-9.567, 5.524, 0.0], [0.0, 0.0, 47.537]], "sites_fractional": [["Ga", 0.0098, 0.5127, 0.591], ["Ga", 0.1812, 0.8458, 0.5921], ["Ga", 0.0019, 0.9951, 0.59], ["Ga", 0.1686, 0.3406, 0.5903], ["Ga", 0.3396, 0.6733, 0.5895], ["Ga", 0.3344, 0.1716, 0.5891], ["Ga", 0.5092, 0.5126, 0.5945], ["Ga", 0.6791, 0.8437, 0.5885], ["Ga", 0.5117, 0.0091, 0.5868], ["Ga", 0.6679, 0.3341, 0.5922], ["Ga", 0.8504, 0.696, 0.5909], ["Ga", 0.8464, 0.1828, 0.5898], ["N", 0.1764, 0.6785, 0.5767], ["N", 0.3449, 0.0095, 0.5763], ["N", 0.165, 0.1708, 0.5771], ["N", 0.3414, 0.5062, 0.5782], ["N", 0.5083, 0.8392, 0.5763], ["N", 0.5037, 0.3425, 0.5789], ["N", 0.6752, 0.6741, 0.5773], ["N", 0.8428, 0.0119, 0.5765], ["N", 0.6761, 0.1766, 0.5758], ["N", 0.8359, 0.5115, 0.581], ["N", 0.0192, 0.8414, 0.5745], ["N", 0.0095, 0.3483, 0.5748], ["Ga", 0.1674, 0.6683, 0.5359], ["Ga", 0.3334, 0.0001, 0.5354], ["Ga", 0.1655, 0.1671, 0.5359], ["Ga", 0.3345, 0.5004, 0.5364], ["Ga", 0.5007, 0.8335, 0.5351], ["Ga", 0.5008, 0.3352, 0.5367], ["Ga", 0.6673, 0.6665, 0.536], ["Ga", 0.8351, 0.0023, 0.5355], ["Ga", 0.6687, 0.1687, 0.5351], ["Ga", 0.834, 0.5015, 0.5371], ["Ga", 0.0026, 0.8341, 0.5347], ["Ga", 0.0014, 0.3353, 0.5351], ["N", 0.0, 0.5, 0.5221], ["N", 0.1667, 0.8333, 0.5221], ["N", 0.0, 0.0, 0.5221], ["N", 0.1667, 0.3333, 0.5221], ["N", 0.3333, 0.6667, 0.5221], ["N", 0.3333, 0.1667, 0.5221], ["N", 0.5, 0.5, 0.5221], ["N", 0.6667, 0.8333, 0.5221], ["N", 0.5, 0.0, 0.5221], ["N", 0.6667, 0.3333, 0.5221], ["N", 0.8333, 0.6667, 0.5221], ["N", 0.8333, 0.1667, 0.5221], ["Ga", 0.0, 0.5, 0.481], ["Ga", 0.1667, 0.8333, 0.481], ["Ga", 0.0, 0.0, 0.481], ["Ga", 0.1667, 0.3333, 0.481], ["Ga", 0.3333, 0.6667, 0.481], ["Ga", 0.3333, 0.1667, 0.481], ["Ga", 0.5, 0.5, 0.481], ["Ga", 0.6667, 0.8333, 0.481], ["Ga", 0.5, 0.0, 0.481], ["Ga", 0.6667, 0.3333, 0.481], ["Ga", 0.8333, 0.6667, 0.481], ["Ga", 0.8333, 0.1667, 0.481], ["N", 0.1667, 0.6667, 0.4675], ["N", 0.3333, 1.0, 0.4675], ["N", 0.1667, 0.1667, 0.4675], ["N", 0.3333, 0.5, 0.4675], ["N", 0.5, 0.8333, 0.4675], ["N", 0.5, 0.3333, 0.4675], ["N", 0.6667, 0.6667, 0.4675], ["N", 0.8333, 1.0, 0.4675], ["N", 0.6667, 0.1667, 0.4675], ["N", 0.8333, 0.5, 0.4675], ["N", 0.0, 0.8333, 0.4675], ["N", 1.0, 0.3333, 0.4675], ["Ga", 0.1667, 0.6667, 0.4263], ["Ga", 0.3333, 1.0, 0.4263], ["Ga", 0.1667, 0.1667, 0.4263], ["Ga", 0.3333, 0.5, 0.4263], ["Ga", 0.5, 0.8333, 0.4263], ["Ga", 0.5, 0.3333, 0.4263], ["Ga", 0.6667, 0.6667, 0.4263], ["Ga", 0.8333, 1.0, 0.4263], ["Ga", 0.6667, 0.1667, 0.4263], ["Ga", 0.8333, 0.5, 0.4263], ["Ga", 0.0, 0.8333, 0.4263], ["Ga", 1.0, 0.3333, 0.4263], ["N", 0.0, 0.5, 0.4129], ["N", 0.1667, 0.8333, 0.4129], ["N", 0.0, 0.0, 0.4129], ["N", 0.1667, 0.3333, 0.4129], ["N", 0.3333, 0.6667, 0.4129], ["N", 0.3333, 0.1667, 0.4129], ["N", 0.5, 0.5, 0.4129], ["N", 0.6667, 0.8333, 0.4129], ["N", 0.5, 0.0, 0.4129], ["N", 0.6667, 0.3333, 0.4129], ["N", 0.8333, 0.6667, 0.4129], ["N", 0.8333, 0.1667, 0.4129], ["Ga", 0.0, 0.5, 0.3717], ["Ga", 0.1667, 0.8333, 0.3717], ["Ga", 0.0, 0.0, 0.3717], ["Ga", 0.1667, 0.3333, 0.3717], ["Ga", 0.3333, 0.6667, 0.3717], ["Ga", 0.3333, 0.1667, 0.3717], ["Ga", 0.5, 0.5, 0.3717], ["Ga", 0.6667, 0.8333, 0.3717], ["Ga", 0.5, 0.0, 0.3717], ["Ga", 0.6667, 0.3333, 0.3717], ["Ga", 0.8333, 0.6667, 0.3717], ["Ga", 0.8333, 0.1667, 0.3717], ["N", 0.1667, 0.6667, 0.3582], ["N", 0.3333, 1.0, 0.3582], ["N", 0.1667, 0.1667, 0.3582], ["N", 0.3333, 0.5, 0.3582], ["N", 0.5, 0.8333, 0.3582], ["N", 0.5, 0.3333, 0.3582], ["N", 0.6667, 0.6667, 0.3582], ["N", 0.8333, 1.0, 0.3582], ["N", 0.6667, 0.1667, 0.3582], ["N", 0.8333, 0.5, 0.3582], ["N", 0.0, 0.8333, 0.3582], ["N", 1.0, 0.3333, 0.3582], ["H", 0.3333, 1.0, 0.3368], ["H", 0.1667, 0.1667, 0.3368], ["H", 0.3333, 0.5, 0.3368], ["H", 0.5, 0.8333, 0.3368], ["H", 0.6667, 0.6667, 0.3368], ["H", 0.6667, 0.1667, 0.3368], ["H", 0.8333, 0.5, 0.3368], ["H", 0.0, 0.8333, 0.3368], ["H", 1.0, 0.3333, 0.3368], ["Ga", 0.9907, 0.4875, 0.0007], ["Ga", 0.1681, 0.8307, 0.9973], ["Ga", 0.9997, 0.002, 0.0001], ["Ga", 0.164, 0.3366, 0.0047], ["Ga", 0.3337, 0.6675, 0.0005], ["Ga", 0.3261, 0.1659, 0.9993], ["Ga", 0.4944, 0.5001, 0.998], ["Ga", 0.668, 0.8341, 0.0018], ["Ga", 0.5041, 0.0035, 0.9985], ["Ga", 0.6611, 0.3358, 0.0001], ["Ga", 0.8331, 0.6685, 0.0069], ["Ga", 0.834, 0.1639, 0.0021], ["N", 0.1609, 0.6605, 0.0118], ["N", 0.3342, 0.0008, 0.0115], ["N", 0.1636, 0.1666, 0.0141], ["N", 0.3352, 0.5028, 0.015], ["N", 0.5004, 0.8366, 0.0132], ["N", 0.4931, 0.3328, 0.013], ["N", 0.6626, 0.6627, 0.0136], ["N", 0.8327, 0.9954, 0.0152], ["N", 0.6669, 0.1704, 0.0126], ["N", 0.8296, 0.5002, 0.014], ["N", 0.0031, 0.8343, 0.0128], ["N", 0.9954, 0.3293, 0.0168], ["Ga", 0.1659, 0.6658, 0.0539], ["Ga", 0.3341, 0.0004, 0.0537], ["Ga", 0.1667, 0.1664, 0.0551], ["Ga", 0.3346, 0.501, 0.0553], ["Ga", 0.4999, 0.8343, 0.0546], ["Ga", 0.4986, 0.3335, 0.0542], ["Ga", 0.6641, 0.6655, 0.0554], ["Ga", 0.8338, 0.9996, 0.0555], ["Ga", 0.6665, 0.1669, 0.0544], ["Ga", 0.833, 0.4984, 0.0556], ["Ga", 0.0026, 0.8353, 0.055], ["Ga", 0.9992, 0.3328, 0.0564], ["N", 0.0, 0.5, 0.0681], ["N", 0.1667, 0.8333, 0.0681], ["N", 0.0, 0.0, 0.0681], ["N", 0.1667, 0.3333, 0.0681], ["N", 0.3333, 0.6667, 0.0681], ["N", 0.3333, 0.1667, 0.0681], ["N", 0.5, 0.5, 0.0681], ["N", 0.6667, 0.8333, 0.0681], ["N", 0.5, 0.0, 0.0681], ["N", 0.6667, 0.3333, 0.0681], ["N", 0.8333, 0.6667, 0.0681], ["N", 0.8333, 0.1667, 0.0681], ["Ga", 0.0, 0.5, 0.1093], ["Ga", 0.1667, 0.8333, 0.1093], ["Ga", 0.0, 0.0, 0.1093], ["Ga", 0.1667, 0.3333, 0.1093], ["Ga", 0.3333, 0.6667, 0.1093], ["Ga", 0.3333, 0.1667, 0.1093], ["Ga", 0.5, 0.5, 0.1093], ["Ga", 0.6667, 0.8333, 0.1093], ["Ga", 0.5, 0.0, 0.1093], ["Ga", 0.6667, 0.3333, 0.1093], ["Ga", 0.8333, 0.6667, 0.1093], ["Ga", 0.8333, 0.1667, 0.1093], ["N", 0.1667, 0.6667, 0.1227], ["N", 0.3333, 1.0, 0.1227], ["N", 0.1667, 0.1667, 0.1227], ["N", 0.3333, 0.5, 0.1227], ["N", 0.5, 0.8333, 0.1227], ["N", 0.5, 0.3333, 0.1227], ["N", 0.6667, 0.6667, 0.1227], ["N", 0.8333, 1.0, 0.1227], ["N", 0.6667, 0.1667, 0.1227], ["N", 0.8333, 0.5, 0.1227], ["N", 0.0, 0.8333, 0.1227], ["N", 1.0, 0.3333, 0.1227], ["Ga", 0.1667, 0.6667, 0.1639], ["Ga", 0.3333, 1.0, 0.1639], ["Ga", 0.1667, 0.1667, 0.1639], ["Ga", 0.3333, 0.5, 0.1639], ["Ga", 0.5, 0.8333, 0.1639], ["Ga", 0.5, 0.3333, 0.1639], ["Ga", 0.6667, 0.6667, 0.1639], ["Ga", 0.8333, 1.0, 0.1639], ["Ga", 0.6667, 0.1667, 0.1639], ["Ga", 0.8333, 0.5, 0.1639], ["Ga", 0.0, 0.8333, 0.1639], ["Ga", 1.0, 0.3333, 0.1639], ["N", 0.0, 0.5, 0.1774], ["N", 0.1667, 0.8333, 0.1774], ["N", 0.0, 0.0, 0.1774], ["N", 0.1667, 0.3333, 0.1774], ["N", 0.3333, 0.6667, 0.1774], ["N", 0.3333, 0.1667, 0.1774], ["N", 0.5, 0.5, 0.1774], ["N", 0.6667, 0.8333, 0.1774], ["N", 0.5, 0.0, 0.1774], ["N", 0.6667, 0.3333, 0.1774], ["N", 0.8333, 0.6667, 0.1774], ["N", 0.8333, 0.1667, 0.1774], ["Ga", 0.0, 0.5, 0.2185], ["Ga", 0.1667, 0.8333, 0.2185], ["Ga", 0.0, 0.0, 0.2185], ["Ga", 0.1667, 0.3333, 0.2185], ["Ga", 0.3333, 0.6667, 0.2185], ["Ga", 0.3333, 0.1667, 0.2185], ["Ga", 0.5, 0.5, 0.2185], ["Ga", 0.6667, 0.8333, 0.2185], ["Ga", 0.5, 0.0, 0.2185], ["Ga", 0.6667, 0.3333, 0.2185], ["Ga", 0.8333, 0.6667, 0.2185], ["Ga", 0.8333, 0.1667, 0.2185], ["N", 0.1667, 0.6667, 0.232], ["N", 0.3333, 1.0, 0.232], ["N", 0.1667, 0.1667, 0.232], ["N", 0.3333, 0.5, 0.232], ["N", 0.5, 0.8333, 0.232], ["N", 0.5, 0.3333, 0.232], ["N", 0.6667, 0.6667, 0.232], ["N", 0.8333, 1.0, 0.232], ["N", 0.6667, 0.1667, 0.232], ["N", 0.8333, 0.5, 0.232], ["N", 0.0, 0.8333, 0.232], ["N", 1.0, 0.3333, 0.232], ["H", 0.3333, 1.0, 0.2535], ["H", 0.1667, 0.1667, 0.2535], ["H", 0.3333, 0.5, 0.2535], ["H", 0.5, 0.8333, 0.2535], ["H", 0.6667, 0.6667, 0.2535], ["H", 0.6667, 0.1667, 0.2535], ["H", 0.8333, 0.5, 0.2535], ["H", 0.0, 0.8333, 0.2535], ["H", 1.0, 0.3333, 0.2535], ["O", 0.7521, 0.6742, 0.8825], ["Al", 0.5016, 0.5934, 0.6643], ["O", 0.9448, 0.5656, 0.8695], ["Al", 0.0247, 0.4523, 0.732], ["O", 0.8025, 0.6441, 0.7246], ["Al", 0.4745, 0.3412, 0.9461], ["O", 0.3958, 0.664, 0.7198], ["Al", 0.6562, 0.9853, 0.7673], ["N", 0.997, 0.3845, 0.9149], ["O", 0.5453, 0.0161, 0.9597], ["O", 0.1819, 0.3071, 0.8238], ["Al", 0.9498, 0.8585, 0.8286], ["P", 0.0986, 0.3314, 0.9034], ["O", 0.8579, 0.4339, 0.7365], ["Al", 0.525, 0.8464, 0.6409], ["P", 0.8314, 0.8329, 0.8872], ["Al", 0.0291, 0.9667, 0.767], ["O", 0.3438, 0.8431, 0.7639], ["O", 0.3124, 0.1931, 0.9602], ["Al", 0.1881, 0.9151, 0.8212], ["O", 0.9899, 0.34, 0.6709], ["N", 0.0783, 0.2071, 0.9234], ["P", 0.022, 0.3696, 0.6387], ["O", 0.6745, 0.8522, 0.6276], ["Al", 0.4132, 0.9747, 0.7369], ["P", 0.5035, 0.2897, 0.8824], ["O", 0.449, 0.1307, 0.7513], ["Al", 0.9242, 0.6289, 0.7506], ["Al", 0.7873, 0.349, 0.7698], ["N", 0.353, 0.0127, 0.8042], ["O", 0.5681, 0.5854, 0.8002], ["N", 0.0926, 0.0062, 0.8091], ["Al", 0.6045, 0.4461, 0.8086], ["O", 0.6327, 0.3308, 0.7857], ["N", 0.2643, 0.9003, 0.714], ["P", 0.9295, 0.1959, 0.7582], ["O", 0.7441, 0.8938, 0.8771], ["N", 0.0535, 0.5251, 0.6302], ["O", 0.2011, 0.1376, 0.8659], ["O", 0.2969, 0.5965, 0.8587], ["Al", 0.5378, 0.7033, 0.9447], ["O", 0.6605, 0.075, 0.8628], ["Al", 0.9016, 0.0147, 0.7077], ["N", 0.473, 0.5028, 0.9568], ["O", 0.0357, 0.4746, 0.8255], ["O", 0.4207, 0.8777, 0.8662], ["N", 0.41, 0.0715, 0.6621], ["P", 0.6452, 0.7473, 0.8044], ["Al", 0.7261, 0.9715, 0.8466], ["Al", 0.4557, 0.183, 0.7857], ["O", 0.548, 0.0095, 0.6275], ["O", 0.1857, 0.8366, 0.96], ["P", 0.3895, 0.8994, 0.7935], ["O", 0.9115, 0.8598, 0.6201], ["Al", 0.9439, 0.5636, 0.8211], ["O", 0.531, 0.5477, 0.6321], ["P", 0.1408, 0.9862, 0.8766], ["O", 0.7179, 0.0073, 0.9248], ["Al", 0.4126, 0.7536, 0.8405], ["O", 0.0272, 0.7497, 0.8228], ["O", 0.4377, 0.277, 0.912], ["O", 0.4469, 0.3613, 0.8626], ["P", 0.2605, 0.0093, 0.6467], ["O", 0.316, 0.7707, 0.8133], ["O", 0.8722, 0.1353, 0.9658], ["O", 0.033, 0.9899, 0.7238], ["O", 0.5061, 0.0087, 0.9089], ["P", 0.5568, 0.1341, 0.6483], ["O", 0.884, 0.0692, 0.8309], ["O", 0.0952, 0.641, 0.7329], ["O", 0.1875, 0.6905, 0.9075], ["O", 0.0399, 0.7503, 0.6928], ["O", 0.4799, 0.714, 0.912], ["Al", 0.8425, 0.9775, 0.9443], ["O", 0.9021, 0.3883, 0.9681], ["N", 0.876, 0.239, 0.6269], ["O", 0.4244, 0.294, 0.81], ["Al", 0.5578, 0.8118, 0.7109], ["O", 0.8906, 0.5598, 0.9265], ["P", 0.5166, 0.0325, 0.8746], ["O", 0.6593, 0.8267, 0.7763], ["P", 0.1613, 0.7415, 0.7063], ["N", 0.9734, 0.8961, 0.8683], ["Al", 0.8362, 0.17, 0.6631], ["O", 0.5387, 0.7813, 0.6738], ["Al", 0.0345, 0.1379, 0.8113], ["Al", 0.3204, 0.6443, 0.8957], ["Al", 0.3041, 0.2603, 0.8383], ["Al", 0.3016, 0.4909, 0.9488], ["O", 0.8192, 0.7581, 0.6753], ["Al", 0.1512, 0.0979, 0.9366], ["Al", 0.7896, 0.3997, 0.9418], ["O", 0.3595, 0.7147, 0.629], ["O", 0.2623, 0.113, 0.6246], ["P", 0.6259, 0.0674, 0.9317], ["N", 0.2036, 0.8546, 0.6326], ["O", 0.3282, 0.5097, 0.6758], ["O", 0.6667, 0.1495, 0.6701], ["O", 0.3707, 0.6659, 0.9625], ["N", 0.2191, 0.6672, 0.6843], ["N", 0.4719, 0.1443, 0.8699], ["N", 0.8596, 0.0256, 0.6722], ["Al", 0.1966, 0.6898, 0.6446], ["O", 0.7039, 0.225, 0.929], ["O", 0.5911, 0.5857, 0.6951], ["Al", 0.1253, 0.9368, 0.7018], ["O", 0.2563, 0.469, 0.9121], ["O", 0.8934, 0.5284, 0.7838], ["O", 0.9976, 0.8002, 0.7628], ["O", 0.8607, 0.8668, 0.9185], ["O", 0.5687, 0.9485, 0.7326], ["O", 0.6037, 0.2617, 0.6291], ["O", 0.637, 0.3699, 0.9618], ["Al", 0.1837, 0.8325, 0.9246], ["Al", 0.8258, 0.8835, 0.6491], ["N", 0.5865, 0.8001, 0.8295], ["N", 0.1674, 0.9777, 0.9101], ["P", 0.2791, 0.5707, 0.6986], ["O", 0.1489, 0.352, 0.6292], ["O", 0.6902, 0.8263, 0.9631], ["O", 0.7293, 0.8261, 0.7169], ["O", 0.2075, 0.9197, 0.859], ["O", 0.1043, 0.3273, 0.8719], ["O", 0.0327, 0.3552, 0.7605], ["O", 0.9045, 0.1534, 0.7261], ["O", 0.1637, 0.452, 0.7149], ["O", 0.7503, 0.5082, 0.8322], ["O", 0.1588, 0.0115, 0.6689], ["P", 0.741, 0.6963, 0.7029], ["Al", 0.1472, 0.4342, 0.8414], ["Al", 0.7778, 0.5407, 0.8689], ["N", 0.988, 0.1079, 0.7734], ["Al", 0.002, 0.5463, 0.9021], ["O", 0.6598, 0.3909, 0.8876], ["O", 0.1503, 0.3862, 0.9679], ["N", 0.7838, 0.1745, 0.7704], ["Al", 0.9842, 0.2969, 0.9491], ["O", 0.0079, 0.9993, 0.9614], ["O", 0.7932, 0.7811, 0.8124], ["O", 0.55, 0.9748, 0.7953]]}, "structure_after_r2scan": {"lattice_angstrom": [[9.567, 5.524, 0.0], [-9.567, 5.524, 0.0], [0.0, 0.0, 47.537]], "sites_fractional": [["Ga", 0.0065, 0.5074, 0.5908], ["Ga", 0.178, 0.8407, 0.592], ["Ga", 0.9997, 0.991, 0.5905], ["Ga", 0.1658, 0.3365, 0.59], ["Ga", 0.3363, 0.6691, 0.5894], ["Ga", 0.3309, 0.1664, 0.5894], ["Ga", 0.5057, 0.5078, 0.5939], ["Ga", 0.6756, 0.8389, 0.5884], ["Ga", 0.509, 0.0048, 0.587], ["Ga", 0.6644, 0.3291, 0.5921], ["Ga", 0.8472, 0.6919, 0.5909], ["Ga", 0.8432, 0.1773, 0.5894], ["N", 0.173, 0.6739, 0.5766], ["N", 0.3424, 0.0053, 0.5762], ["N", 0.163, 0.1674, 0.5771], ["N", 0.3382, 0.5027, 0.5779], ["N", 0.5052, 0.8354, 0.5761], ["N", 0.5004, 0.3375, 0.5789], ["N", 0.6722, 0.67, 0.577], ["N", 0.8403, 0.0067, 0.5765], ["N", 0.6731, 0.1722, 0.5756], ["N", 0.8329, 0.5072, 0.5809], ["N", 0.0166, 0.8381, 0.5745], ["N", 0.0063, 0.3438, 0.5746], ["Ga", 0.1671, 0.668, 0.5359], ["Ga", 0.3333, 0.9998, 0.5355], ["Ga", 0.1651, 0.1666, 0.536], ["Ga", 0.3341, 0.5, 0.5364], ["Ga", 0.5004, 0.8331, 0.5352], ["Ga", 0.5002, 0.3345, 0.5368], ["Ga", 0.667, 0.6661, 0.536], ["Ga", 0.8349, 0.0017, 0.5357], ["Ga", 0.6682, 0.1681, 0.5352], ["Ga", 0.8334, 0.5012, 0.5373], ["Ga", 0.0024, 0.8339, 0.5348], ["Ga", 0.0011, 0.3349, 0.535], ["N", 0.0, 0.5, 0.5221], ["N", 0.1667, 0.8333, 0.5221], ["N", 0.0, 0.0, 0.5221], ["N", 0.1667, 0.3333, 0.5221], ["N", 0.3333, 0.6667, 0.5221], ["N", 0.3333, 0.1667, 0.5221], ["N", 0.5, 0.5, 0.5221], ["N", 0.6667, 0.8333, 0.5221], ["N", 0.5, 0.0, 0.5221], ["N", 0.6667, 0.3333, 0.5221], ["N", 0.8333, 0.6667, 0.5221], ["N", 0.8333, 0.1667, 0.5221], ["Ga", 0.0, 0.5, 0.481], ["Ga", 0.1667, 0.8333, 0.481], ["Ga", 0.0, 0.0, 0.481], ["Ga", 0.1667, 0.3333, 0.481], ["Ga", 0.3333, 0.6667, 0.481], ["Ga", 0.3333, 0.1667, 0.481], ["Ga", 0.5, 0.5, 0.481], ["Ga", 0.6667, 0.8333, 0.481], ["Ga", 0.5, 0.0, 0.481], ["Ga", 0.6667, 0.3333, 0.481], ["Ga", 0.8333, 0.6667, 0.481], ["Ga", 0.8333, 0.1667, 0.481], ["N", 0.1667, 0.6667, 0.4675], ["N", 0.3333, 1.0, 0.4675], ["N", 0.1667, 0.1667, 0.4675], ["N", 0.3333, 0.5, 0.4675], ["N", 0.5, 0.8333, 0.4675], ["N", 0.5, 0.3333, 0.4675], ["N", 0.6667, 0.6667, 0.4675], ["N", 0.8333, 1.0, 0.4675], ["N", 0.6667, 0.1667, 0.4675], ["N", 0.8333, 0.5, 0.4675], ["N", 0.0, 0.8333, 0.4675], ["N", 1.0, 0.3333, 0.4675], ["Ga", 0.1667, 0.6667, 0.4263], ["Ga", 0.3333, 1.0, 0.4263], ["Ga", 0.1667, 0.1667, 0.4263], ["Ga", 0.3333, 0.5, 0.4263], ["Ga", 0.5, 0.8333, 0.4263], ["Ga", 0.5, 0.3333, 0.4263], ["Ga", 0.6667, 0.6667, 0.4263], ["Ga", 0.8333, 1.0, 0.4263], ["Ga", 0.6667, 0.1667, 0.4263], ["Ga", 0.8333, 0.5, 0.4263], ["Ga", 0.0, 0.8333, 0.4263], ["Ga", 1.0, 0.3333, 0.4263], ["N", 0.0, 0.5, 0.4129], ["N", 0.1667, 0.8333, 0.4129], ["N", 0.0, 0.0, 0.4129], ["N", 0.1667, 0.3333, 0.4129], ["N", 0.3333, 0.6667, 0.4129], ["N", 0.3333, 0.1667, 0.4129], ["N", 0.5, 0.5, 0.4129], ["N", 0.6667, 0.8333, 0.4129], ["N", 0.5, 0.0, 0.4129], ["N", 0.6667, 0.3333, 0.4129], ["N", 0.8333, 0.6667, 0.4129], ["N", 0.8333, 0.1667, 0.4129], ["Ga", 0.0, 0.5, 0.3717], ["Ga", 0.1667, 0.8333, 0.3717], ["Ga", 0.0, 0.0, 0.3717], ["Ga", 0.1667, 0.3333, 0.3717], ["Ga", 0.3333, 0.6667, 0.3717], ["Ga", 0.3333, 0.1667, 0.3717], ["Ga", 0.5, 0.5, 0.3717], ["Ga", 0.6667, 0.8333, 0.3717], ["Ga", 0.5, 0.0, 0.3717], ["Ga", 0.6667, 0.3333, 0.3717], ["Ga", 0.8333, 0.6667, 0.3717], ["Ga", 0.8333, 0.1667, 0.3717], ["N", 0.1667, 0.6667, 0.3582], ["N", 0.3333, 1.0, 0.3582], ["N", 0.1667, 0.1667, 0.3582], ["N", 0.3333, 0.5, 0.3582], ["N", 0.5, 0.8333, 0.3582], ["N", 0.5, 0.3333, 0.3582], ["N", 0.6667, 0.6667, 0.3582], ["N", 0.8333, 1.0, 0.3582], ["N", 0.6667, 0.1667, 0.3582], ["N", 0.8333, 0.5, 0.3582], ["N", 0.0, 0.8333, 0.3582], ["N", 1.0, 0.3333, 0.3582], ["H", 0.3333, 1.0, 0.3368], ["H", 0.1667, 0.1667, 0.3368], ["H", 0.3333, 0.5, 0.3368], ["H", 0.5, 0.8333, 0.3368], ["H", 0.6667, 0.6667, 0.3368], ["H", 0.6667, 0.1667, 0.3368], ["H", 0.8333, 0.5, 0.3368], ["H", 0.0, 0.8333, 0.3368], ["H", 1.0, 0.3333, 0.3368], ["Ga", 0.9881, 0.4839, 0.0], ["Ga", 0.1653, 0.8273, 0.9971], ["Ga", 0.9973, 0.9996, 0.9993], ["Ga", 0.1628, 0.3352, 0.0039], ["Ga", 0.3319, 0.6648, 0.0001], ["Ga", 0.3237, 0.1628, 0.9988], ["Ga", 0.4913, 0.4967, 0.9971], ["Ga", 0.6655, 0.8316, 0.0014], ["Ga", 0.502, 0.0002, 0.9987], ["Ga", 0.6585, 0.333, 0.9996], ["Ga", 0.8312, 0.6668, 0.0062], ["Ga", 0.8319, 0.1618, 0.0014], ["N", 0.1588, 0.6574, 0.0117], ["N", 0.3321, 0.9981, 0.0114], ["N", 0.1617, 0.1647, 0.0137], ["N", 0.3336, 0.5005, 0.0148], ["N", 0.4984, 0.834, 0.0134], ["N", 0.491, 0.3302, 0.0128], ["N", 0.6602, 0.66, 0.0134], ["N", 0.8307, 0.9931, 0.015], ["N", 0.6651, 0.1684, 0.0126], ["N", 0.8276, 0.498, 0.0136], ["N", 0.0014, 0.8326, 0.0128], ["N", 0.9939, 0.3267, 0.0165], ["Ga", 0.1656, 0.6653, 0.0536], ["Ga", 0.3338, 0.0002, 0.0534], ["Ga", 0.1663, 0.1664, 0.0547], ["Ga", 0.3343, 0.5006, 0.055], ["Ga", 0.4996, 0.8339, 0.0545], ["Ga", 0.4981, 0.3333, 0.0539], ["Ga", 0.6638, 0.6652, 0.055], ["Ga", 0.8336, 0.9995, 0.0551], ["Ga", 0.6664, 0.1668, 0.0541], ["Ga", 0.8328, 0.4983, 0.0552], ["Ga", 0.0022, 0.8351, 0.0547], ["Ga", 0.9992, 0.3325, 0.056], ["N", 0.0, 0.5, 0.0681], ["N", 0.1667, 0.8333, 0.0681], ["N", 0.0, 0.0, 0.0681], ["N", 0.1667, 0.3333, 0.0681], ["N", 0.3333, 0.6667, 0.0681], ["N", 0.3333, 0.1667, 0.0681], ["N", 0.5, 0.5, 0.0681], ["N", 0.6667, 0.8333, 0.0681], ["N", 0.5, 0.0, 0.0681], ["N", 0.6667, 0.3333, 0.0681], ["N", 0.8333, 0.6667, 0.0681], ["N", 0.8333, 0.1667, 0.0681], ["Ga", 0.0, 0.5, 0.1093], ["Ga", 0.1667, 0.8333, 0.1093], ["Ga", 0.0, 0.0, 0.1093], ["Ga", 0.1667, 0.3333, 0.1093], ["Ga", 0.3333, 0.6667, 0.1093], ["Ga", 0.3333, 0.1667, 0.1093], ["Ga", 0.5, 0.5, 0.1093], ["Ga", 0.6667, 0.8333, 0.1093], ["Ga", 0.5, 0.0, 0.1093], ["Ga", 0.6667, 0.3333, 0.1093], ["Ga", 0.8333, 0.6667, 0.1093], ["Ga", 0.8333, 0.1667, 0.1093], ["N", 0.1667, 0.6667, 0.1227], ["N", 0.3333, 1.0, 0.1227], ["N", 0.1667, 0.1667, 0.1227], ["N", 0.3333, 0.5, 0.1227], ["N", 0.5, 0.8333, 0.1227], ["N", 0.5, 0.3333, 0.1227], ["N", 0.6667, 0.6667, 0.1227], ["N", 0.8333, 1.0, 0.1227], ["N", 0.6667, 0.1667, 0.1227], ["N", 0.8333, 0.5, 0.1227], ["N", 0.0, 0.8333, 0.1227], ["N", 1.0, 0.3333, 0.1227], ["Ga", 0.1667, 0.6667, 0.1639], ["Ga", 0.3333, 1.0, 0.1639], ["Ga", 0.1667, 0.1667, 0.1639], ["Ga", 0.3333, 0.5, 0.1639], ["Ga", 0.5, 0.8333, 0.1639], ["Ga", 0.5, 0.3333, 0.1639], ["Ga", 0.6667, 0.6667, 0.1639], ["Ga", 0.8333, 1.0, 0.1639], ["Ga", 0.6667, 0.1667, 0.1639], ["Ga", 0.8333, 0.5, 0.1639], ["Ga", 0.0, 0.8333, 0.1639], ["Ga", 1.0, 0.3333, 0.1639], ["N", 0.0, 0.5, 0.1774], ["N", 0.1667, 0.8333, 0.1774], ["N", 0.0, 0.0, 0.1774], ["N", 0.1667, 0.3333, 0.1774], ["N", 0.3333, 0.6667, 0.1774], ["N", 0.3333, 0.1667, 0.1774], ["N", 0.5, 0.5, 0.1774], ["N", 0.6667, 0.8333, 0.1774], ["N", 0.5, 0.0, 0.1774], ["N", 0.6667, 0.3333, 0.1774], ["N", 0.8333, 0.6667, 0.1774], ["N", 0.8333, 0.1667, 0.1774], ["Ga", 0.0, 0.5, 0.2185], ["Ga", 0.1667, 0.8333, 0.2185], ["Ga", 0.0, 0.0, 0.2185], ["Ga", 0.1667, 0.3333, 0.2185], ["Ga", 0.3333, 0.6667, 0.2185], ["Ga", 0.3333, 0.1667, 0.2185], ["Ga", 0.5, 0.5, 0.2185], ["Ga", 0.6667, 0.8333, 0.2185], ["Ga", 0.5, 0.0, 0.2185], ["Ga", 0.6667, 0.3333, 0.2185], ["Ga", 0.8333, 0.6667, 0.2185], ["Ga", 0.8333, 0.1667, 0.2185], ["N", 0.1667, 0.6667, 0.232], ["N", 0.3333, 1.0, 0.232], ["N", 0.1667, 0.1667, 0.232], ["N", 0.3333, 0.5, 0.232], ["N", 0.5, 0.8333, 0.232], ["N", 0.5, 0.3333, 0.232], ["N", 0.6667, 0.6667, 0.232], ["N", 0.8333, 1.0, 0.232], ["N", 0.6667, 0.1667, 0.232], ["N", 0.8333, 0.5, 0.232], ["N", 0.0, 0.8333, 0.232], ["N", 1.0, 0.3333, 0.232], ["H", 0.3333, 1.0, 0.2535], ["H", 0.1667, 0.1667, 0.2535], ["H", 0.3333, 0.5, 0.2535], ["H", 0.5, 0.8333, 0.2535], ["H", 0.6667, 0.6667, 0.2535], ["H", 0.6667, 0.1667, 0.2535], ["H", 0.8333, 0.5, 0.2535], ["H", 0.0, 0.8333, 0.2535], ["H", 1.0, 0.3333, 0.2535], ["O", 0.7395, 0.6546, 0.8832], ["Al", 0.489, 0.5779, 0.6641], ["O", 0.9303, 0.548, 0.869], ["Al", 0.0143, 0.4371, 0.7328], ["O", 0.7894, 0.6237, 0.7233], ["Al", 0.4687, 0.3337, 0.9453], ["O", 0.3849, 0.6469, 0.7194], ["Al", 0.6408, 0.9686, 0.7675], ["N", 0.987, 0.3738, 0.9147], ["O", 0.5443, 0.0062, 0.9604], ["O", 0.1644, 0.2871, 0.8233], ["Al", 0.9332, 0.8372, 0.8283], ["P", 0.0917, 0.3243, 0.9032], ["O", 0.8461, 0.4162, 0.7361], ["Al", 0.5184, 0.8364, 0.6413], ["P", 0.8179, 0.8142, 0.8871], ["Al", 0.0125, 0.9467, 0.7677], ["O", 0.3312, 0.8278, 0.7639], ["O", 0.3079, 0.1853, 0.9598], ["Al", 0.1719, 0.8936, 0.8205], ["O", 0.984, 0.3293, 0.6704], ["N", 0.0735, 0.2008, 0.9233], ["P", 0.0152, 0.3593, 0.6385], ["O", 0.6669, 0.8425, 0.6273], ["Al", 0.4012, 0.9581, 0.7366], ["P", 0.4895, 0.2688, 0.8819], ["O", 0.4381, 0.1155, 0.7502], ["Al", 0.9086, 0.6099, 0.7502], ["Al", 0.7705, 0.3307, 0.7691], ["N", 0.3344, 0.0005, 0.8026], ["O", 0.5533, 0.568, 0.7992], ["N", 0.0739, 0.9851, 0.8087], ["Al", 0.5883, 0.4286, 0.8079], ["O", 0.6164, 0.3153, 0.7847], ["N", 0.2536, 0.884, 0.7133], ["P", 0.9141, 0.1779, 0.7579], ["O", 0.7275, 0.8707, 0.8765], ["N", 0.0476, 0.5153, 0.6298], ["O", 0.1862, 0.1194, 0.8649], ["O", 0.2798, 0.58, 0.8579], ["Al", 0.5347, 0.6975, 0.9442], ["O", 0.6391, 0.0482, 0.8627], ["Al", 0.8903, 0.9996, 0.7076], ["N", 0.4684, 0.4967, 0.956], ["O", 0.0201, 0.4554, 0.8248], ["O", 0.4022, 0.8486, 0.8691], ["N", 0.4034, 0.0657, 0.6615], ["P", 0.628, 0.729, 0.804], ["Al", 0.7087, 0.9494, 0.8463], ["Al", 0.439, 0.1692, 0.7842], ["O", 0.5409, 0.9999, 0.6275], ["O", 0.178, 0.8263, 0.9598], ["P", 0.3753, 0.8893, 0.7932], ["O", 0.9041, 0.8512, 0.6198], ["Al", 0.9282, 0.544, 0.8204], ["O", 0.5215, 0.5376, 0.6316], ["P", 0.1271, 0.9692, 0.8759], ["O", 0.7135, 0.9987, 0.9243], ["Al", 0.3936, 0.7362, 0.8396], ["O", 0.0101, 0.7293, 0.8222], ["O", 0.4274, 0.2661, 0.9115], ["O", 0.4337, 0.338, 0.8613], ["P", 0.2528, 0.9993, 0.6467], ["O", 0.2976, 0.7641, 0.8141], ["O", 0.8688, 0.1285, 0.9653], ["O", 0.0211, 0.974, 0.7233], ["O", 0.4956, 0.9904, 0.9103], ["P", 0.5506, 0.1256, 0.6481], ["O", 0.8647, 0.0521, 0.8306], ["O", 0.0816, 0.6253, 0.7324], ["O", 0.1746, 0.6802, 0.9071], ["O", 0.0293, 0.7359, 0.6918], ["O", 0.4685, 0.7001, 0.9121], ["Al", 0.8381, 0.9688, 0.9437], ["O", 0.8966, 0.3794, 0.968], ["N", 0.8699, 0.2283, 0.6267], ["O", 0.4069, 0.2787, 0.8086], ["Al", 0.5467, 0.7951, 0.7111], ["O", 0.881, 0.5482, 0.9263], ["P", 0.4996, 0.0086, 0.876], ["O", 0.6411, 0.808, 0.7759], ["P", 0.1484, 0.7255, 0.706], ["N", 0.9589, 0.8775, 0.868], ["Al", 0.83, 0.1591, 0.6632], ["O", 0.5278, 0.767, 0.6738], ["Al", 0.0149, 0.1168, 0.811], ["Al", 0.3141, 0.6457, 0.894], ["Al", 0.288, 0.2409, 0.8373], ["Al", 0.298, 0.4897, 0.9472], ["O", 0.8046, 0.7399, 0.6744], ["Al", 0.1464, 0.0902, 0.9357], ["Al", 0.7833, 0.3876, 0.9414], ["O", 0.3532, 0.7068, 0.6287], ["O", 0.25, 0.0989, 0.6239], ["P", 0.6199, 0.0562, 0.932], ["N", 0.1983, 0.845, 0.6323], ["O", 0.3154, 0.4955, 0.6751], ["O", 0.6609, 0.142, 0.6697], ["O", 0.369, 0.6628, 0.9624], ["N", 0.2077, 0.6521, 0.6841], ["N", 0.4531, 0.1186, 0.871], ["N", 0.8501, 0.0126, 0.672], ["Al", 0.1893, 0.6795, 0.6448], ["O", 0.6938, 0.2129, 0.9287], ["O", 0.578, 0.5681, 0.6945], ["Al", 0.1149, 0.9222, 0.7017], ["O", 0.2463, 0.4635, 0.9109], ["O", 0.8779, 0.5094, 0.7834], ["O", 0.9801, 0.781, 0.762], ["O", 0.8485, 0.853, 0.9182], ["O", 0.5553, 0.9311, 0.7323], ["O", 0.5975, 0.2521, 0.6285], ["O", 0.6305, 0.3602, 0.9613], ["Al", 0.1694, 0.8203, 0.9245], ["Al", 0.816, 0.8699, 0.6492], ["N", 0.5666, 0.7801, 0.829], ["N", 0.1554, 0.9649, 0.9096], ["P", 0.267, 0.5548, 0.6985], ["O", 0.1417, 0.3423, 0.6286], ["O", 0.6863, 0.8202, 0.963], ["O", 0.7176, 0.8082, 0.7164], ["O", 0.1923, 0.9009, 0.8583], ["O", 0.0912, 0.3131, 0.8718], ["O", 0.0204, 0.3363, 0.7605], ["O", 0.8913, 0.1377, 0.7258], ["O", 0.1509, 0.4366, 0.7147], ["O", 0.7346, 0.4912, 0.8315], ["O", 0.1505, 0.9987, 0.6689], ["P", 0.7281, 0.6786, 0.7023], ["Al", 0.1313, 0.4153, 0.8408], ["Al", 0.7628, 0.5217, 0.8682], ["N", 0.9692, 0.0866, 0.773], ["Al", 0.9908, 0.5346, 0.9016], ["O", 0.647, 0.368, 0.886], ["O", 0.1485, 0.3846, 0.9673], ["N", 0.7685, 0.158, 0.7696], ["Al", 0.9818, 0.2895, 0.9487], ["O", 0.003, 0.9914, 0.9608], ["O", 0.7761, 0.7654, 0.8124], ["O", 0.5349, 0.9612, 0.7954]]}, "definitions": "The barrier for holes is the channel's valence edge less the insulator's, and that for electrons is the insulator's conduction edge less the channel's. By our own rule, the glass's valence edge passes over one filled level for every 20 anions, which in oxides usually puts it 0.2 to 0.7 eV under the highest, and with nitrogen can put it further. Its conduction edge passes over up to as many empty levels that are spread over fewer than ten atoms.", "run_times": ["r²SCAN and HSE06 on the channel's crystal (4 atoms): 11 s on 16 vCPUs (Intel Xeon).", "melt, quench and vibrations of the glass with PET-MAD, 6 runs (124 atoms): 2,501 to 3,878 s each on 4 vCPUs (AMD EPYC).", "r²SCAN relaxation of the glass in the DFT code, with no result: 490 s on 16 vCPUs (AMD EPYC).", "r²SCAN relaxation of the glass in the DFT code, 5 runs (124 atoms): 137 to 639 s each on 16 vCPUs (AMD EPYC, Intel Xeon).", "levels of the glass in the DFT code, once with HSE06 and twice with dielectric-dependent PBE0, 5 runs (124 atoms): 275 to 409 s each on 16 vCPUs (AMD EPYC, Intel Xeon).", "melt and quench of the insulator on the channel with PET-MAD, 10 runs (308 atoms): 1,383 to 1,779 s each on 16 vCPUs (AMD EPYC, Intel Xeon).", "r²SCAN relaxation of the stack in the DFT code, 10 runs (398 atoms): 393 to 882 s each on 16 vCPUs (AMD EPYC, Intel Xeon)."]}